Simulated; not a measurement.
{"property": "adsorption energy", "adsorbate": "HNMe2", "adsorbate_name": "dimethylamine", "adsorbate_formula": "C2H7N", "surface": "a free monolayer of h-BN", "series": ["Adsorption of HNMe2 on layered materials, changing the material"], "definition": "The energy of the slab with one adsorbate, less those of the relaxed clean slab and the free adsorbate, so that a negative one means binding. It has no zero-point, thermal or spin–orbit term.", "method": "Plane-wave PAW DFT, with a dipole correction and Gaussian smearing of 0.01 eV, extrapolated to none. r²SCAN+rVV10 relaxed the slabs at a cutoff of 570 eV with the Γ point. rev-vdW-DF2, RPBE-D3, HSE06-D3 and ωB97M-V are self-consistent single points on those structures, at 510 eV (570 for ωB97M-V). D3 is the dftd3 library's, with zero damping for RPBE and Becke–Johnson damping for HSE06. The free adsorbate is in a box, at Γ, relaxed from a conformer that the learned potential OrbMol chose. The DFT code's cutoffs are the middle of a smooth edge, and its single points have its search for lower electronic states. The slab's runs have no spin, and that with the adsorbate was tested for a magnetic state.", "slab": "The sheet has the bulk crystal's lattice, and one atom is held so that it can't drift. Its cell has 25 B and 25 N, and one adsorbate on one side, which is 0.74 per nm².", "search": "The learned potential PET-MAD with D3 proposed poses from 80 starts and 48 further moves. DFT took a few steps in 10 trials, and went on to relax 4. The search was for the whole molecule, and didn't look for its reactions, whose products may lie much lower. Starts were put in contact, so a barrier may lie between the gas and a structure here.", "known_errors": "Against 9 measured energies of hydrocarbons, N₂ and CO on graphite or graphene, r²SCAN+rVV10 passed our check. It missed them by 0.01 eV on average (3% of their mean), and changes between like cases by 0.02 eV (7%). The other methods' errors in the energies were 6% in rev-vdW-DF2 and 6% in RPBE-D3. No other layered crystal was checked, so this case counts as unchecked. In 76 adsorptions of molecules on silicon and, less often, its oxide and nitride, mostly weak ones, the mean differences from our values corrected to CCSD(T) were 8% (0.05 eV) for r²SCAN+rVV10, 10% for rev-vdW-DF2, 12% for ωB97M-V, 15% for RPBE-D3 and 17% for HSE06-D3. In 70 random cases, two searches that were at least as thorough as this one differed by over 0.05 eV in five (by up to 1.2 eV, or about 50%), and in a sixth only one of them found a minimum with the molecule whole. So a lower structure is missed in a few per cent or more. In 25 cases, 1.3 to 2 times the area moved the energy by 0.02 eV on average (1%), and 0.19 at most. In 27 cases on nine crystalline faces, a slab half as thick again moved it by 0.01 eV on average (1%) and 0.08 at most, but on rutile TiO₂(110) the thickness moved it by up to 0.3 eV (12%).", "adsorption_energy_eV": {"r²SCAN+rVV10": -0.32, "rev-vdW-DF2": -0.31, "RPBE-D3": -0.28, "HSE06-D3": -0.32, "ωB97M-V": -0.37}, "agreement": "The 5 functionals agree on the sign. They span 0.09 eV, or 28% of r²SCAN+rVV10's value.", "in_r²SCAN+rVV10": {"geometry": {"about": "A bond here is a distance within 0.4 Å of the sum of two covalent radii, or 0.3 Å with H.", "binding": "No atom of it is within bonding distance of the surface, and it has no ordinary hydrogen bond.", "pair_that_comes_nearest_to_a_bond_ang": {"adsorbate N to surface B": 2.84}, "height_of_its_lowest_N_over_the_outermost_B_and_N_ang": 2.84, "largest_move_in_the_slab_but_for_H_ang": {"N": 0.03}, "shortest_distance_to_its_periodic_images_ang": 8.82}, "parts_of_the_energy_eV": {"straining_the_slab": 0.02, "straining_the_adsorbate": 0.0, "joining_the_two_in_those_shapes": -0.34}, "rVV10's_term_within_the_whole_eV": -0.19, "bader_charges_e": {"net_on_the_adsorbate's_atoms": 0.02}, "dipole_of_the_free_adsorbate_debye": 0.97, "shift_of_the_vacuum_level_on_adsorption_eV": -0.33, "structure": {"about": "In Å, from the slab's nearest atom, with z along the outward normal.", "cell_ang": [[12.503, 0.0, 0.0], [-6.251, 10.828, 0.0], [0.0, 0.0, 21.0]], "adsorbate": ["C 1.31 -0.22 3.30", "N -0.06 -0.10 2.84", "C -0.89 -1.22 3.27", "H 1.88 0.66 2.98", "H 1.41 -0.32 4.39", "H 1.77 -1.10 2.84", "H -0.46 0.77 3.16", "H -1.91 -1.07 2.93", "H -0.90 -1.37 4.36", "H -0.51 -2.14 2.81"], "nearest_atoms_of_the_slab": ["B 0.00 0.00 0.00", "N 1.25 -0.72 -0.04", "B -1.25 -2.16 -0.04", "N 0.00 -2.89 -0.02", "N -1.25 -0.72 -0.06", "B 1.25 -2.16 -0.02", "B 2.50 0.00 -0.01", "N 2.50 1.44 0.00", "B -2.50 0.00 -0.03", "N 0.00 1.45 -0.03", "B 1.25 2.16 -0.01", "N 2.50 -2.89 0.00", "N 3.75 -0.72 0.00", "N -3.75 -0.72 -0.02", "N -2.50 -2.89 -0.02", "B -1.25 2.16 -0.02", "B 0.00 -4.33 0.00", "B 3.75 -2.16 0.00", "B -3.75 -2.16 -0.01", "B 3.75 2.17 0.01", "N -2.50 1.44 -0.01"]}}, "orbital_levels_from_the_vacuum_eV": {"about": "A thin slab's edges differ from a thick crystal's, and may be those of either face. An empty level within 1.2 eV of the vacuum is left out.", "r²SCAN+rVV10": {"clean_slab_over_the_whole_zone": {"highest_filled": -6.03}, "free_adsorbate": {"highest_filled": -5.28}, "clean_slab_on_the_mesh": {"highest_filled": -6.44}, "with_the_adsorbate_on_the_mesh": {"highest_filled": -5.32, "shares_of_those_on_the_adsorbate": [0.91]}}, "HSE06": {"clean_slab_over_the_whole_zone": {"highest_filled": -6.57}, "free_adsorbate": {"highest_filled": -6.07}, "clean_slab_on_the_mesh": {"highest_filled": -7.0}, "with_the_adsorbate_on_the_mesh": {"highest_filled": -6.04, "shares_of_those_on_the_adsorbate": [0.89]}}}, "runs_below": "They are those on the slab with its adsorbate, and any that ran out of memory. The references' had like inputs, and are left out with their warnings. The first steps were stopped after six on purpose, which the DFT code can call a failure.", "run_times": ["search for poses with the learned potential PET-MAD-S 1.6.0 and D3 (60 atoms): 972 s on 16 vCPUs (AMD EPYC).", "r²SCAN+rVV10 first steps from several poses in the DFT code, 3 runs (60 atoms): 91 to 225 s each on 8 vCPUs (AMD EPYC).", "r²SCAN+rVV10 relaxation, 4 runs (60 atoms): 21 to 174 s each on 8 vCPUs (AMD EPYC).", "r²SCAN+rVV10 single point, 2 runs (60 atoms): 55 to 124 s each on 8 vCPUs (AMD EPYC).", "rev-vdW-DF2 and RPBE single points (60 atoms): 33 s on 8 vCPUs (AMD EPYC).", "HSE06 single point (60 atoms): 14 s on one H200.", "ωB97M-V single point (60 atoms): 18 s on one H200."]}